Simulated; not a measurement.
{"formula": "LaNiRhP2", "space_group": "P4/nmm", "property": "relaxed structure and formation energy", "method": {"name": "r²SCAN", "program": "dft", "known_error": "On compounds other than oxides and halides in our tests, it missed measured formation enthalpies by 0.06 eV per atom and volumes by 1.6% on average. Its competing phases and elements may have used one too. Put on one zero, their energies agreed within 0.13 meV per atom in nine of ten, but about one magnetic run in fifty ended in another state."}, "notes": ["A learned potential took the relaxation's first steps, and DFT finished it. No distortion of lower symmetry was looked for, except any that an order of spins or orbitals brings, so the crystal may be unstable against one.", "The hull is built from a list of measured and predicted phases of these elements, in the same method. Most of those were relaxed by a learned potential and then loosely by DFT, which in a few left the potential's cell as it was.", "In our tests the cohesive energies of 22 transition metals missed by 0.4 eV per atom on average, and a compound carries its elements' errors in proportion.", "The states at the Fermi level are averaged over about 0.1 eV.", "A label such as P1 counts that element's sites, in the structure's order.", "Our list of phases has no other structure of this formula, so none was compared."], "values": {"formation_energy_eV_per_atom": -1.155, "energy_above_hull_meV_per_atom": 5, "cohesive_energy_eV_per_atom": 5.31, "band_gap_eV": 0.0, "states_at_fermi_level_per_eV_per_atom": 0.29, "unenhanced_sommerfeld_coefficient_mJ_per_K2_per_mol_of_atoms": 0.67, "density_g_per_cm3": 7.51, "volume_Å3_per_atom": 16.04, "magnetic_order": "none", "dimensions_of_bonding": 3, "is_polar": false, "nearest_neighbours_Å": {"Ni–P": 2.3, "Rh–P": 2.46, "La–P": 3.05}, "neighbours": {"La": "8 P (4 at 3.05 and 4 at 3.12 Å), 5 Ni (4 at 3.16 and 1 at 3.29 Å) and 4 Rh at 3.22 Å [1 more P at 3.82 Å]", "Ni": "5 P (4 at 2.30 and 1 at 2.37 Å) and 5 La (4 at 3.16 and 1 at 3.29 Å) [distorted NiP₅ square pyramid]", "Rh": "4 P at 2.46 Å, 4 Rh at 2.91 Å and 4 La at 3.22 Å [RhP₄ tetrahedron, angles 107 to 114°]", "P1": "4 Ni at 2.30 Å and 4 La at 3.05 Å", "P2": "1 Ni at 2.37 Å, 4 Rh at 2.46 Å and 4 La at 3.12 Å"}, "shortest_distances_of_other_pairs_Å": {"Ni–Ni": 3.56}, "lowest_mixture_of_other_formulas": [{"formula": "LaNi5P3", "space_group": "Cmcm", "share_of_atoms": 0.36, "formation_energy_eV_per_atom": -0.864, "structure_is_from": "the Materials Project"}, {"formula": "LaP", "space_group": "Fm-3m", "share_of_atoms": 0.32, "formation_energy_eV_per_atom": -1.823, "structure_is_from": "the Materials Project"}, {"formula": "Rh2P", "space_group": "Fm-3m", "share_of_atoms": 0.28, "formation_energy_eV_per_atom": -0.844, "structure_is_from": "the Materials Project"}, {"formula": "RhP2", "space_group": "P2_1/c", "share_of_atoms": 0.04, "formation_energy_eV_per_atom": -0.741, "structure_is_from": "the Materials Project"}], "energy_above_that_mixture_meV_per_atom": 5}, "structure": {"origin_choice": 2, "cell": {"a": 4.113, "c": 9.481}, "sites": [["La", "2c", 0.25, 0.25, 0.2617], ["Ni", "2c", 0.25, 0.25, 0.6083], ["Rh", "2a", 0.75, 0.25, 0], ["P", "2b", 0.75, 0.25, 0.5], ["P", "2c", 0.25, 0.25, 0.8585]], "relaxed_in": "r²SCAN", "before_relaxation": {"source": "a calculated one from the Open Quantum Materials Database", "space_group": "P4/nmm", "origin_choice": 2, "cell": {"a": 4.121, "c": 9.479}, "sites": [["La", "2c", 0.25, 0.25, 0.2618], ["Ni", "2c", 0.25, 0.25, 0.6103], ["Rh", "2a", 0.75, 0.25, 0], ["P", "2b", 0.75, 0.25, 0.5], ["P", "2c", 0.25, 0.25, 0.8581]]}}, "notes_on_the_results": {"notes": ["Through its 8 P, La shares faces with 4 La and 5 Ni, edges with 4 La and 4 Rh, and corners with 4 La, 4 Ni and 8 Rh. Through its 5 P, Ni shares faces with 5 La, edges with 4 Ni, and corners with 4 La, 4 Ni (Ni–P–Ni 127°) and 4 Rh. Through its 4 P, Rh shares edges with 4 La and 4 Rh, and corners with 8 La, 4 Ni and 4 Rh (Rh–P–Rh 114°).", "The formation energy is relative to double hcp La, ferromagnetic fcc Ni, fcc Rh and black P (measured enthalpies usually start from red P or else from white P, which lies higher).", "No lower state came from starting with parallel or opposed spins. The first, coarse run had moments, which died in the relaxation.", "Its electrons could fill whole bands, but these overlap the next by at least 0.72 eV."]}, "run_times": {"relaxation_and_ground_state": ["The learned potential PET-OMat, first guess at the structure, which DFT may not use (10 atoms): 9 s on 4 vCPUs (Intel Xeon).", "r²SCAN single point, 10 runs: from 10 s (10 atoms, 216 k-points, light settings) to 42 s (20 atoms, 98 k-points, spin-polarised, light settings) on 4 vCPUs (AMD EPYC), summing to 3.1 min.", "r²SCAN single point, 2 runs (20 atoms, spin-polarised, light settings): 17 s (100 k-points) and 19 s (108 k-points) on 16 vCPUs (AMD EPYC).", "r²SCAN relaxation, 2 runs (10 atoms, 256 k-points, spin-polarised, 6 steps): 18 to 21 s each on 16 vCPUs (AMD EPYC).", "r²SCAN single point with band energies, 2 runs (10 atoms, 294 k-points): 11 s (bands at 148 k-points) and 16 s (bands at 435 k-points) on 16 vCPUs (AMD EPYC).", "r²SCAN single point with band energies, 2 runs (10 atoms, 294 k-points): 14 s (bands at 21 k-points) and 17 s (bands at 16 k-points) on 4 vCPUs (AMD EPYC).", "Together these used 42 vCPU-minutes."]}}